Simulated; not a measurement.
{"formula": "Fe3Co", "space_group": "I4/mmm", "property": "surface energy and work function", "of": {"face": "(1 0 1)", "terminations": ["Fe, with Fe at 0.47 Å, Fe at 0.94 Å, Fe at 1.42 Å and Co at 1.89 Å beneath it as cut", "Fe, with Co at 0.47 Å, Fe at 0.95 Å and Co at 1.42 Å beneath it as cut"]}, "method": {"name": "r²SCAN on a slab", "program": "dft", "known_error": "In our r²SCAN tests on four faces of Fe and Ni, work functions were 0.25 to 1.0 eV too low, and Fe's mean surface energy matched measurement; other magnets' are untested."}, "notes": ["The slab was started in the crystal's magnetic order, and no other was tried at the face.", "The surface stress is rough: in our test on one face of a metal, it went from 0.8 to 1.9 N/m with the mesh and the thickness.", "The moments are sizes, for each element's outermost atoms, however deep those lie. Each is within a sphere whose radius is about 0.4 of its atom's shortest bond, so a change in that bond at the face changes the value by that alone.", "The cut breaks 45.5 Fe–Fe (2.45 to 2.84 Å) and 37.2 Fe–Co (2.45 to 2.84 Å) bonds per nm², for the two new faces together.", "The slab's two sides differ, so its energy and stress are their means, and any pair of numbers is in the order of the terminations.", "The slab is bare and stoichiometric. A learned potential (PET-OMat) chose its cut and starting positions, from which r²SCAN relaxed it, with its middle held. A reconstruction may have been missed, and no other thickness was tried.", "The remaining notes are on the crystal's structure and ground state.", "r²SCAN puts the magnetic metals Cr, Fe and Co too low in energy beside many of their compounds, so one that has been made can seem unstable, most of all where that element is among its competing phases.", "r²SCAN can give a metal moments that are too large, or that the real one lacks, and can choose the wrong order."], "caution": "The crystal's structure or ground state is in some doubt; see the notes after the results.", "structure": {"cell": {"a": 4.018, "c": 11.35}, "sites": [["Fe", "4c", 0, 0.5, 0], ["Fe", "4d", 0, 0.5, 0.25], ["Fe", "4e", 0, 0, 0.1237], ["Co", "4e", 0, 0, 0.3742]], "relaxed_in": "r²SCAN", "starting_structure": "a calculated one from the Alexandria database", "slab": {"atoms": 24, "thickness_A": 11.4, "surface_cell": {"a": 4.02, "b": 6.35, "gamma": 108.5}}}, "values": {"mean_surface_energy_J_per_m2": 2.82, "work_function_eV": [4.03, 4.33], "mean_tensile_surface_stress_averaged_over_directions_N_per_m": 1.8, "outer_atoms_move_out_from_slab_middle_A": [{"Fe": -0.1}, {"Fe": -0.14}], "moment_within_spheres_of_topmost_atoms_μB": [{"Fe": 3.05, "Co": 1.99}, {"Fe": 3.1, "Co": 1.94}], "their_moment_within_spheres_in_the_crystal_μB": [{"Fe": 2.65, "Co": 1.95}, {"Fe": 2.88, "Co": 1.95}]}, "ground_state": {"method": "r²SCAN", "program": "dft", "energy_above_hull_meV_per_atom": 11, "magnetic_order": "ferromagnetic"}, "notes_on_the_results": {"notes": ["Another cut of this face gives 2.83 J/m², as the mean of its two sides.", "Another cut of this face gives 2.84 J/m².", "The remaining notes are on the crystal's structure and ground state.", "Another structure of this formula, one from the Materials Project in space group P4/mmm, lies 6 meV per atom below the crystal."]}, "run_times": {"this_property": ["The learned potential PET-OMat, first guess at the structure, which DFT may not use (8 atoms): 9 s on 4 vCPUs (AMD EPYC).", "The learned potential PET-OMat, screening and relaxations of candidate slabs, 3 runs (at most 96 atoms): from 34 s (1 face) to 2.3 min (14 faces) on 16 vCPUs (AMD EPYC), summing to 3.8 min.", "r²SCAN relaxation in a fixed cell, 5 runs (spin-polarised, cell with vacuum): from 83 s (16 atoms, 81 k-points, 5 steps) to 4.4 min (48 atoms, 36 k-points, 5 steps) on 16 vCPUs, summing to 14 min.", "r²SCAN single point, 9 runs (spin-polarised): from 58 s (8 atoms, 2,352 k-points) to 5.0 min (48 atoms, 70 k-points, cell with vacuum) on 16 vCPUs (Intel Xeon), summing to 22 min.", "Together these used 11 vCPU-hours.", "These runs were for 5 cuts of its faces together."]}}